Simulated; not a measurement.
{"material": "amorphous Ba₀.₅Zr₀.₅O₁.₂₉N₀.₁₄ on 4H-SiC", "family": "amorphous insulators on GaN and silicon carbide", "design": {"channel": "4H-SiC", "host": "Zr", "guest": "Ba", "share": 0.5, "nitrogen": 0.1}, "what": "one cell of amorphous Ba₀.₅Zr₀.₅O₁.₂₉N₀.₁₄", "formula": "Ba20Zr20N6O51", "method": "Quenched from the melt with the learned potential PET-MAD, which also gave the vibrations, and relaxed with its cell in r²SCAN (our DFT code). The gap with vibrations is from one snapshot, so its difference from the gap at rest is noisy. A gap is at Γ. It passes over one filled level for every 20 anions, and up to as many empty ones that are spread over fewer than ten atoms. The optical permittivity is from r²SCAN in VASP.", "check_against_measurements": {"summary": "Barriers for holes were compared with 18 photoemission values from three groups, mostly of simple oxides on GaN. A change of insulator within one group's values was 0.63 eV off, against 1.03 eV for predicting no change, but among the metal oxides alone it was hardly better than predicting no change. Barriers for electrons failed the same check (1.6 eV off, no better than no change), and oxynitrides, the interface's own dipole and the other properties are unchecked.", "properties": {"barrier for holes": {"bar": "missed, with an error in a change of 0.63 eV, where 0.5 was allowed and predicting no change gives 1.03", "least_change_taken_as_resolved": "0.65 eV"}}, "failed": {"barrier for electrons": "an error in a change of 1.63 eV, against a bar of 0.50 and 1.60 for predicting no change"}}, "known_limit": "Against 12 measured cases on GaN and SiC, ten of this method's conduction edges were within about 0.8 eV, as often high as low. MgO's was about 3 eV too low, and that of an oxide of Al and Ti 1.5 eV too high. So a change in the barrier for electrons between insulators was no better than predicting none.", "caveats": ["By our own rule, a cell is partly crystallised if its cations' strongest Bragg peak is over half a perfect crystal's. Glassy ones have 0.15 to 0.4 of it, and some lie between.", "The hybrid's gaps of these glasses can miss those of real films by about 2 eV either way. Silica's is 9.9 eV against a measured 8.9 (Afanas'ev and Stesmans, 2000), and MgO's barriers on GaN are 2.3 eV for holes and 0.1 for electrons, against a measured 1.2 and 2.8 (Supardan and colleagues, 2019)."], "quench_ps": 13.8, "partly_crystallised": false, "density_g_cm3": 4.856, "optical_permittivity_zz": 3.58, "gap_ev": {"r2scan": 2.838, "hse06": 3.596, "dielectric_dependent_pbe0": 4.544, "dielectric_dependent_pbe0_with_vibrations": 4.23}, "cations": {"Ba": {"anions_around": 5.85, "median_bond_angstrom": 2.726}, "Zr": {"anions_around": 5.5, "median_bond_angstrom": 2.098}}, "largest_force_left_ev_angstrom": 0.028, "structure_from_learned_potential": {"lattice_angstrom": [[12.486, 0.0, 0.0], [0.0, 12.486, 0.0], [0.0, 0.0, 12.486]], "sites_fractional": [["O", 0.8286, 0.1339, 0.5925], ["Ba", 0.0595, 0.7756, 0.9451], ["O", 0.8501, 0.7088, 0.9237], ["Zr", 0.2285, 0.1069, 0.1311], ["Ba", 0.7459, 0.0982, 0.7737], ["O", 0.8167, 0.0011, 0.384], ["O", 0.6493, 0.2839, 0.7545], ["Zr", 0.5809, 0.7784, 0.121], ["O", 0.8426, 0.462, 0.4115], ["O", 0.662, 0.2746, 0.1865], ["O", 0.3457, 0.3289, 0.9266], ["O", 0.6909, 0.7861, 0.7706], ["N", 0.1928, 0.1359, 0.461], ["O", 0.136, 0.2218, 0.0841], ["Ba", 0.8134, 0.3377, 0.5894], ["Ba", 0.6442, 0.6455, 0.392], ["O", 0.336, 0.1907, 0.7417], ["O", 0.1551, 0.9744, 0.062], ["Ba", 0.3134, 0.4975, 0.0571], ["Zr", 0.2378, 0.2526, 0.3555], ["N", 0.6187, 0.453, 0.3189], ["O", 0.09, 0.9033, 0.3828], ["Zr", 0.0419, 0.3591, 0.1472], ["Ba", 0.8604, 0.6464, 0.7275], ["Ba", 0.9207, 0.8103, 0.431], ["O", 0.2346, 0.7688, 0.8529], ["O", 0.2554, 0.5967, 0.2581], ["Zr", 0.7891, 0.2982, 0.0756], ["O", 0.1171, 0.2236, 0.8345], ["O", 0.3109, 0.683, 0.6373], ["O", 0.7711, 0.1561, 0.0073], ["O", 0.7366, 0.8244, 0.0935], ["Zr", 0.4923, 0.9671, 0.293], ["Ba", 0.1612, 0.2736, 0.6281], ["O", 0.5359, 0.0139, 0.1544], ["Zr", 0.7466, 0.8286, 0.9256], ["Zr", 0.3152, 0.7479, 0.2452], ["O", 0.1416, 0.0549, 0.259], ["O", 0.3339, 0.1798, 0.2401], ["Zr", 0.2674, 0.2038, 0.8826], ["Zr", 0.6064, 0.4599, 0.1594], ["O", 0.8311, 0.4529, 0.7809], ["N", 0.1747, 0.7755, 0.1693], ["O", 0.5724, 0.8175, 0.9628], ["O", 0.5728, 0.8288, 0.2814], ["Zr", 0.7233, 0.0854, 0.4789], ["Zr", 0.0901, 0.6359, 0.2561], ["O", 0.5533, 0.0597, 0.4091], ["N", 0.1055, 0.3349, 0.306], ["O", 0.0617, 0.6261, 0.8036], ["Zr", 0.6435, 0.8331, 0.6259], ["Ba", 0.5095, 0.2142, 0.0496], ["Zr", 0.0044, 0.4485, 0.3948], ["O", 0.3258, 0.9332, 0.5158], ["N", 0.0717, 0.5969, 0.4118], ["Zr", 0.3916, 0.7892, 0.5541], ["O", 0.2183, 0.4745, 0.6863], ["Ba", 0.3344, 0.8845, 0.9828], ["Zr", 0.0731, 0.9052, 0.2042], ["O", 0.8352, 0.9502, 0.8893], ["Ba", 0.8426, 0.6329, 0.1187], ["O", 0.8884, 0.2783, 0.2216], ["Ba", 0.9806, 0.1017, 0.978], ["Ba", 0.4897, 0.6966, 0.8164], ["O", 0.4164, 0.7476, 0.1208], ["Ba", 0.4425, 0.0653, 0.6156], ["Ba", 0.9757, 0.1538, 0.3803], ["Zr", 0.2214, 0.9897, 0.4019], ["Ba", 0.4088, 0.4048, 0.746], ["Ba", 0.5101, 0.2748, 0.3487], ["Ba", 0.7573, 0.0221, 0.1768], ["O", 0.1157, 0.4595, 0.0509], ["O", 0.466, 0.3905, 0.1404], ["O", 0.6651, 0.3805, 0.9903], ["O", 0.4773, 0.869, 0.6761], ["Ba", 0.2712, 0.5429, 0.469], ["O", 0.3333, 0.9296, 0.2817], ["O", 0.9934, 0.5077, 0.2232], ["Zr", 0.7596, 0.3587, 0.314], ["O", 0.9388, 0.3221, 0.0155], ["N", 0.7199, 0.2395, 0.4209], ["O", 0.5438, 0.7306, 0.5414], ["O", 0.7751, 0.4507, 0.1581], ["Ba", 0.0362, 0.42, 0.8639], ["O", 0.3596, 0.7301, 0.4054], ["O", 0.5833, 0.52, 0.7856], ["O", 0.973, 0.755, 0.2413], ["O", 0.3279, 0.3408, 0.4488], ["Zr", 0.6853, 0.4132, 0.8334], ["O", 0.3277, 0.0984, 0.9946], ["O", 0.6209, 0.6269, 0.1416], ["Zr", 0.2209, 0.6238, 0.7648], ["O", 0.7645, 0.7562, 0.5525], ["O", 0.6537, 0.9937, 0.6094], ["O", 0.9476, 0.97, 0.1377], ["O", 0.334, 0.5646, 0.859], ["O", 0.0063, 0.3487, 0.5226]]}, "structure_after_r2scan": {"lattice_angstrom": [[12.581, 0.553, -0.001], [0.553, 11.846, 0.001], [-0.001, 0.001, 12.58]], "sites_fractional": [["O", 0.838, 0.1152, 0.5848], ["Ba", 0.0103, 0.7984, 0.9305], ["O", 0.8276, 0.679, 0.922], ["Zr", 0.2485, 0.0897, 0.1422], ["Ba", 0.7557, 0.0867, 0.7678], ["O", 0.8265, 0.9902, 0.373], ["O", 0.6349, 0.2761, 0.7775], ["Zr", 0.5611, 0.8025, 0.1201], ["O", 0.833, 0.4678, 0.4193], ["O", 0.6833, 0.2536, 0.1851], ["O", 0.3557, 0.3328, 0.9344], ["O", 0.6754, 0.7864, 0.7607], ["N", 0.1985, 0.112, 0.4738], ["O", 0.1637, 0.2319, 0.0969], ["Ba", 0.8131, 0.3328, 0.5927], ["Ba", 0.6607, 0.652, 0.3811], ["O", 0.3421, 0.1929, 0.7533], ["O", 0.1589, 0.9798, 0.067], ["Ba", 0.3162, 0.5093, 0.0582], ["Zr", 0.2443, 0.2315, 0.3743], ["N", 0.6173, 0.4578, 0.3154], ["O", 0.0816, 0.9055, 0.3724], ["Zr", 0.0469, 0.3552, 0.1711], ["Ba", 0.8509, 0.6374, 0.7174], ["Ba", 0.9391, 0.7904, 0.4327], ["O", 0.1816, 0.8052, 0.8302], ["O", 0.2758, 0.5842, 0.2695], ["Zr", 0.8011, 0.299, 0.0831], ["O", 0.1283, 0.2373, 0.848], ["O", 0.3108, 0.7066, 0.6361], ["O", 0.7937, 0.165, 0.9897], ["O", 0.7214, 0.8283, 0.0854], ["Zr", 0.4712, 0.979, 0.3016], ["Ba", 0.1654, 0.2789, 0.6388], ["O", 0.5421, 0.98, 0.1569], ["Zr", 0.7253, 0.8139, 0.9216], ["Zr", 0.3238, 0.7416, 0.2423], ["O", 0.1412, 0.0639, 0.2627], ["O", 0.3549, 0.1435, 0.2688], ["Zr", 0.2792, 0.2045, 0.8957], ["Zr", 0.6075, 0.4782, 0.1576], ["O", 0.8321, 0.4323, 0.7857], ["N", 0.1828, 0.7595, 0.161], ["O", 0.5562, 0.8158, 0.957], ["O", 0.5086, 0.8097, 0.2891], ["Zr", 0.7289, 0.0774, 0.4715], ["Zr", 0.1058, 0.6148, 0.241], ["O", 0.5744, 0.0586, 0.3896], ["N", 0.1101, 0.3287, 0.3265], ["O", 0.0481, 0.6331, 0.7912], ["Zr", 0.6338, 0.8369, 0.6159], ["Ba", 0.5322, 0.2157, 0.0352], ["Zr", 0.0015, 0.4526, 0.4061], ["O", 0.3864, 0.9552, 0.4532], ["N", 0.0776, 0.5949, 0.4081], ["Zr", 0.3943, 0.8009, 0.5389], ["O", 0.2254, 0.4883, 0.6823], ["Ba", 0.3031, 0.8554, 0.9747], ["Zr", 0.0748, 0.8978, 0.198], ["O", 0.8288, 0.9192, 0.8803], ["Ba", 0.8434, 0.6372, 0.1267], ["O", 0.9022, 0.2695, 0.2273], ["Ba", 0.0045, 0.115, 0.9796], ["Ba", 0.4801, 0.7097, 0.8005], ["O", 0.4164, 0.7221, 0.1087], ["Ba", 0.441, 0.0962, 0.5912], ["Ba", 0.9828, 0.1384, 0.3996], ["Zr", 0.225, 0.9657, 0.3863], ["Ba", 0.4115, 0.408, 0.7532], ["Ba", 0.5134, 0.2835, 0.3376], ["Ba", 0.7629, 0.0208, 0.1745], ["O", 0.1155, 0.4962, 0.1042], ["O", 0.478, 0.3922, 0.1395], ["O", 0.6687, 0.3931, 0.9997], ["O", 0.4653, 0.8873, 0.6562], ["Ba", 0.2686, 0.5471, 0.4781], ["O", 0.3159, 0.9305, 0.2415], ["O", 0.975, 0.4997, 0.245], ["Zr", 0.7622, 0.3592, 0.3193], ["O", 0.9518, 0.3335, 0.0324], ["N", 0.7193, 0.2425, 0.4262], ["O", 0.5392, 0.7221, 0.5319], ["O", 0.7722, 0.453, 0.1658], ["Ba", 0.0327, 0.4381, 0.8834], ["O", 0.2936, 0.7763, 0.4093], ["O", 0.584, 0.5239, 0.7839], ["O", 0.9858, 0.7488, 0.2336], ["O", 0.3338, 0.3143, 0.4708], ["Zr", 0.6869, 0.4095, 0.8417], ["O", 0.3402, 0.0849, 0.0019], ["O", 0.6302, 0.6458, 0.1621], ["Zr", 0.207, 0.6497, 0.7566], ["O", 0.7612, 0.7589, 0.546], ["O", 0.6488, 0.0029, 0.6032], ["O", 0.9529, 0.954, 0.1115], ["O", 0.3175, 0.5984, 0.862], ["O", 0.0014, 0.3527, 0.5391]]}, "run_times": ["r²SCAN and HSE06 on the channel's crystal in our DFT code (8 atoms): 8 s on 16 vCPUs (Intel Xeon).", "melt, quench and vibrations of the glass with PET-MAD, 6 runs (97 atoms): 1,529 to 1,583 s each on 4 vCPUs (AMD EPYC).", "r²SCAN relaxation of the glass in our DFT code, 6 runs (97 atoms): 245 to 844 s each on 16 vCPUs (AMD EPYC, Intel Xeon).", "levels of the glass in our DFT code, once with HSE06 and twice with dielectric-dependent PBE0, 6 runs (97 atoms): 289 to 445 s each on 16 vCPUs (AMD EPYC).", "melt and quench of the insulator on the channel with PET-MAD, 10 runs (267 atoms): 1,017 to 1,585 s each on 16 vCPUs (AMD EPYC).", "r²SCAN relaxation of the stack in our DFT code, 10 runs (363 atoms): 269 to 613 s each on 16 vCPUs (AMD EPYC, Intel Xeon)."]}